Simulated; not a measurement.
{"material": "amorphous Y₅₇Zr₄₃ oxide", "family": "amorphous high-κ oxides", "design": {"base": "Zr", "second": "Y", "second_percent": 57, "third": null, "third_percent": 0, "fourth": null, "fourth_percent": 0, "nitrogen": 0}, "nominal_atomic_percent": {"O": 63.17, "Y": 20.99, "Zr": 15.84}, "method": "One cell of this glass, which learned potentials quenched from the melt and DFT then relaxed. One cell's values scatter about the glass's. Springs kept the hot anions from pairing. So fast a quench leaves more disorder than a real glass has, and the composition may really crystallise or unmix. VASP then calculated the cells in r²SCAN+rVV10 at one k-point, without spin. A cell counts as relaxed if no force is over 0.15 eV/Å. A learned potential proposes how the ions follow a strain or a field, and directions in which it slides are pinned. That can leave one cell's modulus a fifth too high. The moduli are Voigt's averages, an upper bound. Neighbours are counted within 1.32 times the cation's usual distance to its three nearest anions, and their means are over the cations. The mean bond length averages each kind of bond's median. The formation energy is from the elements' crystals and molecules, whose runs had their own cutoff and k-meshes, with no correction. The electrons' responses are plain r²SCAN's. The spectrum is of independent electrons on a finer mesh, with the empty bands raised by HSE06's shift. Tauc's line is fitted where α is 30,000 to 200,000 per cm, and no gap is given where it ends well below the cells' lowest transitions. The index is at 633 nm, from ε∞ in a finite field, with that spectrum's dispersion.", "check_against_measurements": {"summary": "Against measurements on dense films and bulk glasses of oxides and oxynitrides, this method's mean error, and its root-mean-square error in a change, were: density 1% low and 5% (45 cases); Young's modulus 18% low and 21% (29 cases); index 1% high and 3% (34 cases); dielectric constant κ 3% low and 37% (76 cases); Tauc gap 13% low and 23% (31 cases, and 1 with no value). Over amorphous materials of all sorts, they were 1% high and 2% for 50 bond lengths, and 1% high and 13% for 53 coordination numbers. No formation energy or thermal conductivity was compared.", "properties": {"density": {"bar": "met", "least_change_taken_as_resolved": "12%"}, "Young's modulus": {"bar": "missed, with an error in a change of 21% (23% among films), against a bar of 11% and 64% for predicting no change", "least_change_taken_as_resolved": "26%"}, "refractive index": {"bar": "missed, with an error in a change of 4.1% among films, against a bar of 3.5% and 19% for predicting no change", "least_change_taken_as_resolved": "7%"}, "dielectric constant κ": {"bar": "missed, with an error in a change of 37% (45% among films), against a bar of 15% and 90% for predicting no change", "least_change_taken_as_resolved": "57%"}, "Tauc gap": {"bar": "missed, with an error in a change of 23%, against a bar of 9% and 39% for predicting no change", "least_change_taken_as_resolved": "26%"}, "mean bond length": {"bar": "missed, with an error in a change of 2.7% among films, against a bar of 2% and 22% for predicting no change", "least_change_taken_as_resolved": "4%"}, "mean coordination number": {"bar": "missed, with an error in a change of 13% (15% among films), against a bar of 10% and 69% for predicting no change", "least_change_taken_as_resolved": "17%"}}}, "known_limit": "In the comparison with measurements, five of nine films with much La or Zr had a calculated κ of 1.6 to 1.8 times the measured one, though two of LaLuO₃ had a third too little. So a rise in κ that comes from adding either may not be real.", "atoms_in_the_cell": {"O": 65, "Y": 22, "Zr": 16}, "density_g_per_cm3": 5.271, "youngs_modulus_gpa": 116.653, "mean_coordination": 6.368, "mean_bond_length_angstrom": 2.225, "formation_energy_ev_per_atom": -3.769, "static_dielectric_constant": 22.73, "refractive_index": 2.066, "tauc_gap_ev": 5.421, "bulk_modulus_gpa": 120.376, "shear_modulus_gpa": 43.576, "electronic_dielectric_constant": 4.135, "hse06_gap_between_levels_at_gamma_ev": 5.265, "failures": [], "structure_from_the_learned_potential": {"cubic_cell_side_angstrom": 11.2, "positions_angstrom": {"O": [[2.73, 6.924, 6.228], [10.274, 4.869, 3.527], [11.095, 1.253, 7.447], [2.24, 1.003, 5.612], [10.075, 2.687, 2.223], [7.245, 5.679, 9.986], [9.407, 7.956, 2.827], [7.082, 10.326, 9.695], [5.186, 8.35, 6.3], [11.138, 9.845, 1.795], [10.705, 3.568, 10.855], [4.445, 5.062, 5.218], [10.367, 3.703, 5.915], [11.146, 1.729, 4.354], [0.619, 7.244, 4.389], [9.278, 6.544, 5.308], [8.744, 8.825, 0.353], [6.724, 6.685, 4.164], [4.531, 2.972, 7.461], [10.112, 6.523, 9.742], [2.54, 0.109, 1.775], [7.904, 3.184, 0.108], [4.845, 5.676, 7.981], [1.726, 4.235, 5.213], [4.547, 1.17, 3.61], [2.41, 6.08, 8.78], [11.062, 6.301, 7.157], [9.491, 1.136, 9.638], [8.993, 3.955, 8.56], [7.015, 9.866, 3.107], [2.866, 6.618, 3.08], [5.269, 8.457, 9.04], [8.569, 1.928, 5.82], [5.005, 3.768, 2.298], [8.429, 0.266, 0.911], [2.421, 2.793, 10.464], [1.936, 2.935, 7.879], [4.928, 3.442, 10.27], [4.272, 8.857, 3.553], [6.132, 10.914, 5.613], [5.203, 9.155, 0.598], [7.934, 9.043, 5.602], [7.655, 4.151, 3.546], [11.187, 9.16, 10.259], [1.233, 6.174, 0.559], [4.465, 0.787, 10.483], [9.775, 10.454, 4.079], [2.59, 8.884, 8.263], [3.941, 0.229, 7.835], [5.945, 2.816, 5.086], [10.964, 9.245, 7.402], [0.198, 1.069, 0.343], [1.83, 0.17, 9.532], [8.002, 1.367, 3.503], [1.468, 9.666, 4.995], [2.203, 3.579, 1.898], [2.523, 9.0, 0.065], [7.079, 6.505, 1.504], [9.586, 5.694, 1.129], [7.269, 5.05, 6.809], [4.408, 6.095, 0.22], [8.487, 11.043, 7.281], [8.126, 8.21, 8.462], [6.964, 1.973, 8.53], [5.799, 1.243, 1.408]], "Y": [[4.955, 10.578, 2.283], [6.732, 1.052, 10.578], [0.748, 7.574, 8.678], [1.585, 10.622, 7.271], [3.1, 4.695, 6.998], [6.649, 9.662, 7.592], [6.882, 8.041, 10.664], [6.285, 4.114, 8.559], [10.235, 8.608, 5.262], [10.649, 7.622, 0.653], [2.726, 5.028, 10.618], [9.371, 9.967, 9.159], [0.938, 0.006, 3.53], [8.871, 6.321, 7.597], [3.249, 4.579, 3.5], [3.574, 2.06, 1.084], [6.107, 4.769, 0.619], [3.907, 9.981, 9.841], [3.66, 7.705, 1.338], [0.202, 4.397, 1.645], [4.542, 1.242, 5.862], [0.535, 2.031, 9.514]], "Zr": [[8.825, 1.95, 7.829], [9.532, 1.874, 0.541], [6.229, 8.554, 4.581], [1.136, 10.49, 0.224], [6.226, 2.294, 3.145], [2.522, 7.937, 4.594], [4.061, 7.451, 7.789], [9.152, 4.87, 10.404], [3.684, 1.981, 9.0], [9.43, 2.925, 4.147], [8.097, 0.029, 5.172], [8.893, 9.895, 2.132], [11.135, 5.551, 5.307], [8.491, 6.18, 2.927], [0.841, 2.422, 6.069], [6.376, 4.83, 5.127]]}}, "structure_relaxed_by_dft": {"cubic_cell_side_angstrom": 11.197, "positions_angstrom": {"O": [[2.733, 6.911, 6.227], [10.255, 4.862, 3.528], [11.078, 1.246, 7.442], [2.235, 0.967, 5.627], [10.072, 2.688, 2.201], [7.239, 5.674, 9.984], [9.412, 7.96, 2.797], [7.057, 10.352, 9.708], [5.208, 8.318, 6.33], [11.126, 9.866, 1.792], [10.717, 3.587, 10.832], [4.436, 5.033, 5.23], [10.37, 3.686, 5.914], [11.171, 1.742, 4.316], [0.637, 7.2, 4.355], [9.273, 6.543, 5.277], [8.742, 8.867, 0.327], [6.724, 6.692, 4.162], [4.532, 2.969, 7.461], [10.077, 6.548, 9.727], [2.541, 0.128, 1.779], [7.912, 3.194, 0.096], [4.828, 5.647, 8.014], [1.726, 4.212, 5.205], [4.522, 1.21, 3.612], [2.407, 6.076, 8.791], [11.043, 6.303, 7.15], [9.497, 1.13, 9.632], [8.97, 3.947, 8.541], [7.022, 9.877, 3.113], [2.903, 6.602, 3.08], [5.264, 8.441, 9.064], [8.6, 1.905, 5.804], [5.01, 3.788, 2.307], [8.421, 0.289, 0.913], [2.439, 2.786, 10.433], [1.939, 2.909, 7.855], [4.992, 3.366, 10.299], [4.28, 8.857, 3.569], [6.116, 10.874, 5.588], [5.224, 9.17, 0.616], [7.957, 9.034, 5.601], [7.648, 4.145, 3.52], [11.195, 9.17, 10.258], [1.173, 6.196, 0.526], [4.445, 0.768, 10.517], [9.776, 10.462, 4.076], [2.587, 8.873, 8.287], [4.013, 0.198, 7.849], [5.973, 2.803, 5.105], [10.957, 9.23, 7.401], [0.218, 1.082, 0.336], [1.843, 0.17, 9.51], [7.998, 1.361, 3.501], [1.424, 9.631, 4.996], [2.228, 3.687, 1.787], [2.539, 9.0, 0.123], [7.06, 6.535, 1.502], [9.551, 5.687, 1.12], [7.249, 5.078, 6.804], [4.389, 6.063, 0.228], [8.471, 11.033, 7.284], [8.094, 8.225, 8.479], [6.959, 1.954, 8.501], [5.796, 1.262, 1.425]], "Y": [[4.949, 10.598, 2.303], [6.712, 1.095, 10.582], [0.737, 7.561, 8.694], [1.567, 10.598, 7.279], [3.087, 4.684, 7.015], [6.617, 9.695, 7.614], [6.884, 8.034, 10.658], [6.29, 4.1, 8.555], [10.264, 8.607, 5.245], [10.617, 7.635, 0.658], [2.679, 5.019, 10.659], [9.34, 9.965, 9.194], [0.946, 0.002, 3.52], [8.841, 6.356, 7.579], [3.246, 4.563, 3.496], [3.586, 2.077, 1.076], [6.114, 4.771, 0.619], [3.916, 9.967, 9.866], [3.724, 7.699, 1.366], [0.178, 4.422, 1.644], [4.549, 1.238, 5.866], [0.552, 2.032, 9.496]], "Zr": [[8.832, 1.932, 7.81], [9.537, 1.879, 0.512], [6.231, 8.568, 4.607], [1.139, 10.486, 0.224], [6.233, 2.315, 3.15], [2.524, 7.926, 4.591], [4.052, 7.434, 7.81], [9.147, 4.875, 10.377], [3.703, 1.951, 8.997], [9.428, 2.91, 4.13], [8.098, 0.009, 5.169], [8.882, 9.913, 2.129], [11.121, 5.535, 5.311], [8.482, 6.187, 2.936], [0.841, 2.409, 6.057], [6.368, 4.838, 5.117]]}}, "run_times": ["melt and quench on the learned potential PET-MAD-S 1.6 (with VASP's single points, to correct its pressure), 6 runs (98 to 103 atoms): 5,870 to 11,042 s each on 4 vCPUs (AMD EPYC).", "r²SCAN+rVV10 relaxation in VASP, 6 runs (98 to 103 atoms): 220 to 896 s each on 16 vCPUs (AMD EPYC, Intel Xeon).", "r²SCAN response to a field in VASP, 4 runs (98 to 103 atoms): 2,141 to 2,856 s each on 16 vCPUs (AMD EPYC).", "r²SCAN+rVV10 force constants in VASP, 4 runs (98 to 103 atoms): 301 to 606 s each on 16 vCPUs (AMD EPYC).", "r²SCAN+rVV10 elastic constants in VASP, 6 runs (98 to 103 atoms): 696 to 1,321 s each on 16 vCPUs (AMD EPYC, Intel Xeon).", "HSE06 levels in VASP, 4 runs (98 to 103 atoms): 183 to 528 s each on 16 vCPUs (AMD EPYC, Intel Xeon).", "r²SCAN optical spectrum in VASP, 4 runs (98 to 103 atoms): 965 to 1,208 s each on 16 vCPUs (AMD EPYC, Intel Xeon)."]}